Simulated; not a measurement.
{"formula": "Fe2CuAl", "space_group": "F-43m", "property": "plasma frequency and Fermi velocity", "method": {"name": "r²SCAN", "program": "The DFT code and BoltzTraP2 26.3.1", "known_error": "In our tests on 28 metals, its plasma frequencies missed the measured ones by 13% in the median and were mostly too high, most of all in the magnets Fe and FeSn, at 1.7 and 2.6 times the measured."}, "notes": ["BoltzTraP2 interpolated the bands from 145 irreducible k-points. The sums over the Fermi surface are at 300 K, without spin–orbit coupling. The plasma frequency is Drude's, unscreened. All electrons are taken to have one mean free path λ, which isn't calculated. Correlations that make electrons heavier are left out.", "These are the figures of the magnetic order that is given, and can change much with that order.", "The remaining notes are on the crystal's structure and ground state.", "r²SCAN puts the magnetic metals Cr, Fe and Co too low in energy beside many of their compounds, so one that has been made can seem unstable, most of all where that element is among its competing phases.", "r²SCAN can give a metal moments that are too large, or that the real one lacks, and can choose the wrong order."], "structure": {"cell": {"a": 5.799}, "sites": [["Fe", "4a", 0, 0, 0], ["Fe", "4c", 0.25, 0.25, 0.25], ["Cu", "4b", 0.5, 0.5, 0.5], ["Al", "4d", 0.75, 0.75, 0.75]], "relaxed_in": "r²SCAN", "starting_structure": "a calculated one from the Open Quantum Materials Database"}, "values": {"plasma_frequency_eV": 6.76, "rms_fermi_velocity_1e5_m_per_s": 6.7, "resistivity_times_mean_free_path_1e-16_ohm_m2": 8.77, "spin_polarisation_of_current_percent": 69}, "ground_state": {"method": "r²SCAN", "program": "dft", "energy_above_hull_meV_per_atom": 81, "magnetic_order": "ferromagnetic"}, "notes_on_the_results": {"notes": ["The mean plasma frequency is 6.22 eV for the majority spin and 2.64 eV for the minority spin, which add in squares. In these sums the two spins have 0.16 and 0.31 states per eV and atom, with root-mean-square velocities of 10.6 and 3.22 × 10⁵ m/s. With one relaxation time, the current's spin polarisation is 69%, in favour of the majority spin."]}, "run_times": {"this_property": ["r²SCAN single point with band energies, 3 runs (4 atoms, 16×16×16 k-mesh, spin-polarised): from 20 s (bands at 145 k-points) to 51 s (bands at 320 k-points) on 4 vCPUs (Intel Xeon), summing to 92 s.", "BoltzTraP2, band interpolation and Boltzmann transport, 2 runs (4 atoms, 6 bands): 10 s (56 irreducible k-points) and 10 s (145 irreducible k-points) on 4 vCPUs (AMD EPYC).", "Together these used 7.5 vCPU-minutes."]}}